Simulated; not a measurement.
{"property": "how strain changes a hop's barrier", "host": "monoclinic HfO2", "formula": "HfO2", "defect": "an interstitial Li", "symbol": "Li_i", "method": "Plane-wave PAW DFT, in a supercell of 144 sites with one k-point away from Γ, Gaussian smearing of 0.01 eV and no symmetry, at 0 K and without vibrations, dispersion or spin–orbit coupling. The starts are the lowest form and the highest saddle of the lowest path for long-range travel that a search with elastic bands had found in r²SCAN, without strain and with an older build. r²SCAN relaxed the atoms to 0.005 eV/Å without strain, and to 0.01 at each strain of the series. The saddle, to twice those forces, came from a minimum-mode search that tested its curvature and order once but not its ends, and was mostly followed by relaxations across that mode and our own Newton steps along it. HSE06 and PBEsol each moved the atoms again, without strain. Each method has its own lattice and elastic constants, and its cutoff's middle is 570 eV in r²SCAN, 510 eV in HSE06 and 510 eV in PBEsol. Each relaxed cell was searched for lower electronic states. A strained one starts from the unstrained structure and magnetic order, so another form may come lower under strain. Dipoles come from the stress less the perfect supercell's, averaged over the defect's own symmetry. Charged formation energies have Kumagai and Oba's correction, with r²SCAN's static permittivity and its slope in the strain. Their dipoles take the band edge's own slope, in place of the program's estimated offset. A barrier is a plain difference of energies.", "known_error": "This kind missed its check against measurements. The main methods missed five measured migration volumes, all small, by 93% of their mean size on average. Only one was in a host with a gap, germanium, where r²SCAN has the right sign but over twice the size. No saddle's anisotropy was checked. A migration volume can depend on the supercell's size, mostly in oxides and Ge. In r²SCAN a larger supercell changed 13 of 77 migration volumes by over 10% and 0.5 Å³, with a median of 19% among those. Ten of them were among the 32 in oxides, and two among the five in Ge.", "definitions": "Strain and stress are positive in tension. The conventional cell's a lies along x and its b in the plane of x and y, and tensors are listed as xx, yy, zz, yz, xz and xy. The elastic dipole is minus the formation energy's slope in the strain, with the atoms' chemical potentials fixed. The relaxation volume is that energy's slope in the pressure, where 1 Å³ is 6.24 meV/GPa. It's the crystal's change of volume at a fixed number of sites. An atom's listed neighbours are only its nearest, and may leave out bonds that are over about a tenth longer. A charged defect's values depend on where its electrons go, and have the Fermi level tied to the valence band's top unless they name the conduction band. Where a strain splits either edge, dipoles and slopes take its mean. The barrier is the saddle's energy over the lowest form's, which needn't lie beside it, and leaves out the defect's formation. The migration dipole is the saddle's less the mean over the lowest form's orientations, and a positive migration volume means that pressure raises the barrier. Under biaxial strain the crystal is a film on the named plane with a free face, and under uniaxial stress a bar along the named direction with free sides, both by linear elasticity.", "notes": ["This charge needn't be the stable one at a given Fermi level.", "Without strain, one such path runs only within one plane, or any equivalent one, and the search found none as low that spreads further."], "host_crystal": {"space_group": "P2_1/c", "a_b_c_Å": {"r²SCAN": [5.113, 5.182, 5.295], "HSE06": [5.127, 5.174, 5.302], "PBEsol": [5.096, 5.177, 5.271]}, "β_in_r²SCAN_degrees": 99.5, "volume_per_atom_Å3": {"r²SCAN": 11.53, "HSE06": 11.56, "PBEsol": 11.43}, "bulk_modulus_GPa": {"r²SCAN": 195, "HSE06": 209, "PBEsol": 185}, "elastic_constants_in_r²SCAN_GPa": {"C11": 346, "C12": 180, "C13": 97, "C15": 48, "C22": 431, "C23": 173, "C25": -9, "C33": 280, "C35": 8, "C44": 96, "C46": -11, "C55": 100, "C66": 142}, "band_gap_eV": {"r²SCAN": 4.59, "HSE06": 5.72, "PBEsol": 3.97}, "gap_under_pressure_meV_per_GPa": {"r²SCAN": 5.4, "HSE06": 0.4, "PBEsol": 9.3}}, "lowest_form": {"charge": 1, "net_spin_μB": 0, "structure_in_r²SCAN": {"point_group_within_0.1_Å": "1", "in_words": "One Li lies between the sites, with 2 O at 1.80 to 1.86 Å, 2 O at 2.06 to 2.12 Å, 1 Hf at 2.42 Å and 1 Hf at 2.59 Å.", "nearest_atoms_Å": ["Li 0.00 0.00 0.00", "O -0.93 -1.43 0.57", "O -0.36 1.07 1.48", "O 1.80 -0.92 -0.37", "O -0.45 -0.55 -2.00", "Hf 1.37 0.55 -1.93", "Hf -2.22 0.06 1.33"]}, "Bader_charges_and_volumes_in_r²SCAN": "Li +0.87 e and 2.6 Å³; the perfect host's Hf +2.73 e and 9.8 Å³; the perfect host's O -1.36 e and 12.4 Å³", "elastic_dipole_eV": {"r²SCAN": [0.6, 4.5, 3.0, -1.2, -3.6, 3.1], "HSE06": [0.8, 4.3, 3.9, -1.2, -3.6, 3.1], "PBEsol": [0.2, 4.5, 2.4, -1.2, -3.3, 2.9]}, "relaxation_volume_Å3": {"r²SCAN": 2.4, "HSE06": 2.6, "PBEsol": 2.2}, "relaxation_volume_with_the_Fermi_level_at_the_conduction_band_Å3": {"r²SCAN": 3.3, "HSE06": 2.6, "PBEsol": 3.7}}, "saddle": {"charge": 1, "net_spin_μB": 0, "structure_in_r²SCAN": {"point_group_within_0.1_Å": "1", "in_words": "One Li lies between the sites, with 3 O at 1.67 to 1.75 Å, 1 O at 1.97 Å and 3 Hf at 2.33 to 2.41 Å.", "nearest_atoms_Å": ["Li 0.00 0.00 0.00", "O 0.73 0.59 1.39", "O -1.67 0.23 -0.29", "O 1.16 -0.36 -1.26", "O 0.14 -1.93 0.38", "Hf -0.59 -1.53 -1.65", "Hf 2.03 -1.03 0.70", "Hf -1.11 1.76 1.21"]}, "Bader_charges_and_volumes_in_r²SCAN": "Li +0.84 e and 2.2 Å³", "elastic_dipole_eV": {"r²SCAN": [3.1, 11.0, 6.4, 4.7, 1.1, -4.5], "HSE06": [3.4, 11.0, 7.4, 4.9, 0.6, -4.6], "PBEsol": [3.0, 10.8, 6.0, 4.6, 1.5, -4.2]}, "relaxation_volume_Å3": {"r²SCAN": 4.2, "HSE06": 4.7, "PBEsol": 4.0}, "relaxation_volume_with_the_Fermi_level_at_the_conduction_band_Å3": {"r²SCAN": 5.1, "HSE06": 4.8, "PBEsol": 5.5}}, "hop": {"largest_moves_between_its_ends": "Li by (-1.3, -2.6, 2.1) Å", "barrier_eV": {"r²SCAN": 1.21, "HSE06": 1.2, "PBEsol": 1.21}, "migration_dipole_eV": {"r²SCAN": [2.6, 6.6, 3.4, 4.7, 4.7, -4.5], "HSE06": [2.6, 6.8, 3.6, 4.9, 4.2, -4.6], "PBEsol": [2.9, 6.4, 3.6, 4.6, 4.8, -4.2]}, "migration_volume_Å3": {"r²SCAN": 1.8, "HSE06": 2.2, "PBEsol": 1.8}, "slopes_of_the_barrier": {"meV_per_%_of_biaxial_strain": {"(0 0 1)": {"r²SCAN": -44, "HSE06": -46, "PBEsol": -45}}, "meV_per_%_of_strain_under_uniaxial_stress": {"[1 0 0]": {"r²SCAN": 27, "HSE06": 25, "PBEsol": 25}}}, "classical_rates_with_an_assumed_prefactor_of_1e13_per_s": {"at_400_°C": {"log10_of_hops_per_s": {"r²SCAN": 3.9, "HSE06": 4.0, "PBEsol": 3.9}, "factor_at_1_GPa_of_pressure": {"r²SCAN": 0.83, "HSE06": 0.79, "PBEsol": 0.82}, "range_of_the_methods_in_decades": 0.1}, "at_1000_°C": {"log10_of_hops_per_s": {"r²SCAN": 8.2, "HSE06": 8.2, "PBEsol": 8.2}, "factor_at_1_GPa_of_pressure": {"r²SCAN": 0.9, "HSE06": 0.88, "PBEsol": 0.9}, "range_of_the_methods_in_decades": 0.0}}}, "agreement_of_the_methods": "Each of the defect's volumes and slopes has 3 methods. Of the 7 that aren't close to zero, they agree on every sign, and their range is a median 15% of the largest size.", "series_in_r²SCAN": {"hydrostatic_pressure": {"volume_change_%": [-1.5, 0.0, 1.5], "pressure_GPa": [2.81, 0.0, -3.03], "lowest_form": {"mean_distance_from_Li_to_its_2_nearest_O_Å": [1.824, 1.834, 1.836]}, "saddle": {"mean_distance_from_Li_to_its_3_nearest_O_Å": [1.711, 1.712, 1.716]}, "barrier_eV": [1.241, 1.212, 1.175]}, "biaxial_strain_on_(0 0 1)": {"strain_%": [-2.0, -1.0, 0.0, 1.0, 2.0], "stress_GPa": [-8.93, -4.41, 0.0, 4.25, 8.31], "volume_change_per_unit_strain": 1.05, "lowest_form": {"mean_distance_from_Li_to_its_2_nearest_O_Å": [1.819, 1.831, 1.834, 1.83, 1.825]}, "saddle": {"mean_distance_from_Li_to_its_3_nearest_O_Å": [1.695, 1.703, 1.712, 1.721, 1.732]}, "barrier_eV": [1.304, 1.257, 1.212, 1.169, 1.129]}, "uniaxial_stress_along_[1 0 0]": {"strain_%": [-1.0, 0.0, 1.0], "stress_GPa": [-2.36, 0.0, 2.48], "volume_change_per_unit_strain": 0.52, "lowest_form": {"mean_distance_from_Li_to_its_2_nearest_O_Å": [1.829, 1.834, 1.837]}, "saddle": {"mean_distance_from_Li_to_its_3_nearest_O_Å": [1.71, 1.712, 1.714]}, "barrier_eV": [1.184, 1.212, 1.238]}}, "run_times": ["r²SCAN relaxation and search for lower states of the perfect supercell, in the DFT code (144 atoms): 178 s on 16 vCPUs (AMD EPYC).", "r²SCAN relaxation and search for lower states, in the DFT code (145 atoms): 165 s on 16 vCPUs (AMD EPYC).", "r²SCAN relaxations and searches for lower states under strain of the perfect supercell, in the DFT code, 3 runs (144 atoms): 237 to 475 s each on 16 vCPUs (AMD EPYC).", "r²SCAN relaxations and searches for lower states under strain, in the DFT code (145 atoms): 945 s on 16 vCPUs (AMD EPYC).", "r²SCAN saddle search and search for lower states, in the DFT code (145 atoms): 614 s on 16 vCPUs (AMD EPYC).", "r²SCAN saddle searches and searches for lower states under strain, in the DFT code (145 atoms): 1,167 s on 16 vCPUs (AMD EPYC).", "HSE06 relaxation and search for lower states of the perfect supercell, in the DFT code (144 atoms): 42 s on one H200.", "HSE06 relaxation and search for lower states, in the DFT code (145 atoms): 48 s on one H200.", "HSE06 saddle search and search for lower states, in the DFT code (145 atoms): 44 s on one H200.", "PBEsol relaxation and search for lower states of the perfect supercell, in the DFT code (144 atoms): 105 s on 8 vCPUs (AMD EPYC).", "PBEsol relaxation and search for lower states, in the DFT code (145 atoms): 122 s on 8 vCPUs (AMD EPYC).", "PBEsol saddle search and search for lower states, in the DFT code (145 atoms): 190 s on 8 vCPUs (AMD EPYC)."]}